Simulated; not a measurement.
{"formula": "TiCu2", "space_group": "I4/mmm", "property": "electric field gradients and quadrupole couplings", "method": {"name": "r²SCAN", "program": "dft", "known_error": "In our tests on 74 crystals, none a known magnet or with a U, 83 quadrupole couplings lay typically 10% from the measured ones, but small ones can be far off, and in four salts with nearly degenerate d orbitals Fe's Mössbauer splittings were mostly 1.6 to 3 times too large."}, "notes": ["The gradients are for atoms at rest. Vzz is the tensor's principal value of largest size. A coupling is the size of eQVzz/h, for the isotope's tabulated quadrupole moment Q (Stone, IAEA, INDC(NDS)-0833, 2021).", "The gradients are those of the magnetic state, whose order, uneven filling of the orbitals or slight distortion can give a site a gradient or an asymmetry that the structure's symmetry forbids. Where it makes a site's atoms differ, the largest is given. An NQR line leaves out the hyperfine field of that order, which would split it.", "The remaining notes are on the crystal's structure and ground state.", "r²SCAN can give a metal moments that are too large, or that the real one lacks, and can choose the wrong order."], "caution": "Some of these results are doubtful; see the notes after them.", "values": {"sites": {"Ti": {"Vzz_1e21_V_per_m2": 2.4, "asymmetry": 0.0, "isotope": "49Ti", "quadrupole_coupling_size_MHz": 14.3, "highest_NQR_line_MHz": 3.07}, "Cu": {"Vzz_1e21_V_per_m2": 0.96, "asymmetry": 0.0, "Vzz_axis": "along c (along its bonds to Cu and Ti)", "isotope": "63Cu", "quadrupole_coupling_size_MHz": 5.13, "highest_NQR_line_MHz": 2.56}}}, "structure": {"cell": {"a": 3.131, "c": 8.075}, "sites": [["Ti", "2a", 0, 0, 0], ["Cu", "4e", 0, 0, 0.3264]], "relaxed_in": "r²SCAN", "starting_structure": "a calculated one from the Alexandria database"}, "ground_state": {"method": "r²SCAN", "program": "dft", "energy_above_hull_meV_per_atom": 11, "magnetic_order": "antiferromagnetic"}, "notes_on_the_results": {"notes": ["By Löwdin's projections, Cu's d orbitals hold 9.68 electrons, and dxy + dx²−y² − (dxz + dyz)/2 − dz² is +0.04, with z along the axis of Vzz. These counts move charge from anions to cations, so they compare only between sites with like neighbours, and to about 0.03 electron. A positive imbalance makes Vzz more positive, but uneven p orbitals, which aren't counted, often outweigh it.", "At Ti, a coarser mesh of k-points may change the gradient by up to a quarter, or by 0.04 × 10²¹ V/m² where it is small.", "The remaining notes are on the crystal's structure and ground state.", "The crystal lies 11 meV per atom above another structure of this formula, one from the Materials Project in space group Cmcm."]}, "run_times": {"this_property": ["r²SCAN single point with electric field gradients, 2 runs (6 atoms, spin-polarised): 15 s (4,732 k-points) and 22 s (2,312 k-points) on 16 vCPUs.", "r²SCAN single point (6 atoms, 2,700 k-points, spin-polarised): 19 s on 16 vCPUs (AMD EPYC).", "Together these used 15 vCPU-minutes."]}}